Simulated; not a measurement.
{"formula": "Cu2GeSe2S", "space_group": "Imm2", "property": "band gap", "method": {"name": "HSE06, without phonons or spin–orbit coupling", "program": "dft", "known_error": "In our tests HSE06 closed several narrow gaps, of up to 0.3 eV, and an optical one of 0.75 eV. A zero can also be false where the real crystal has a lower symmetry."}, "notes": ["The calculation keeps the crystal's symmetry, so it could miss a gap that needs orbitals or charges to order, or atoms to pair.", "The remaining notes are on the crystal's structure and ground state.", "r²SCAN puts Cu's and Ag's filled d levels too high, so such a compound's gap is typically 0.6 to 1.1 eV too narrow, and can close."], "values": {"band_gap_eV": 0.0}, "structure": {"cell": {"a": 3.915, "b": 11.573, "c": 5.416}, "sites": [["Cu", "4d", 0, 0.3425, 0], ["Ge", "2a", 0, 0, 0.0032], ["Se", "4d", 0, 0.1695, 0.2482], ["S", "2b", 0, 0.5, 0.248]], "relaxed_in": "r²SCAN", "starting_structure": "a calculated one, made by putting other elements into a structure from the Materials Project or the Crystallography Open Database and relaxing it with the learned potential PET-OMat"}, "ground_state": {"method": "r²SCAN", "program": "dft", "energy_above_hull_meV_per_atom": 33, "band_gap_eV": 0.0, "magnetic_order": "none"}, "notes_on_the_results": {"notes": ["The valence and conduction bands overlap, by at least 0.05 eV."]}, "run_times": {"this_property": ["HSE06 single point with band energies (6 atoms, 135 k-points, bands at 11 k-points): 2.5 min on 16 vCPUs (AMD EPYC).", "HSE06 single point (6 atoms, 135 k-points): 44 s on 16 vCPUs (AMD EPYC).", "Together these used 51 vCPU-minutes."]}}